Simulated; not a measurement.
{"formula": "Rb2Ag(SCN)3", "space_group": "P2_1/c", "property": "effective masses", "method": {"name": "r²SCAN without spin–orbit coupling or phonons, as the bare bands' conductivity masses, averaged over each edge's carriers at 300 K", "program": "The DFT code and BoltzTraP2 26.3.1", "known_error": "We have no test on bands as narrow as its holes', whose masses depend strongly on the functional, and whose real carriers often hop as small polarons, while in our tests the electrons' masses of 12 semiconductors were 8% off HSE06's."}, "notes": ["A carrier's mass is the harmonic mean over directions.", "The distance to the next band is the least at one k-point, among the states within 0.1 eV of the edge.", "Coordinates of k are in the reciprocal axes of the conventional cell.", "The remaining notes are on the crystal's structure and ground state.", "r²SCAN puts Cu's and Ag's filled d levels too high, so such a compound's gap is typically 0.6 to 1.1 eV too narrow, and can close."], "structure": {"cell": {"a": 9.31, "b": 16, "c": 7.802, "beta": 107.76}, "sites": [["Rb", "4e", 0.1406, 0.0079, 0.3223], ["Rb", "4e", 0.3047, 0.1568, 0.956], ["Ag", "4e", 0.2607, 0.7422, 0.2719], ["C", "4e", 0.0135, 0.1883, 0.5721], ["C", "4e", 0.2479, 0.5486, 0.3785], ["C", "4e", 0.4397, 0.1515, 0.4925], ["N", "4e", 0.0702, 0.122, 0.5933], ["N", "4e", 0.1781, 0.5166, 0.463], ["N", "4e", 0.3498, 0.1622, 0.3512], ["S", "4e", 0.063, 0.7179, 0.4551], ["S", "4e", 0.3466, 0.5909, 0.259], ["S", "4e", 0.4379, 0.6354, 0.8082]], "relaxed_in": "r²SCAN", "starting_structure": "a calculated one from the Materials Project"}, "values": {"electron_mass_mₑ": 0.99, "electron_masses_by_direction_mₑ": {"along c": 0.74, "along b": 1.0, "normal to the bc plane": 1.5}, "electron_density_of_states_mass_mₑ": 0.97, "effective_density_of_conduction_states_at_300_K_per_cm3": 2.4e+19, "conduction_bottom_at": "Γ", "distance_to_the_next_conduction_band_eV": 0.09, "hole_mass_mₑ": 3.8, "hole_masses_by_direction_mₑ": {"at 3° from c": 1.9, "along b": 4.4, "at 3° from the normal to the bc plane": 23}, "hole_density_of_states_mass_mₑ": 3.9, "effective_density_of_valence_states_at_300_K_per_cm3": 1.9e+20, "valence_top_at": "zone-boundary point k = (0.5, 0, 0)", "distance_to_the_next_valence_band_eV": 0.0}, "ground_state": {"method": "r²SCAN", "program": "dft", "energy_above_hull_meV_per_atom": 121, "magnetic_order": "none"}, "run_times": {"this_property": ["r²SCAN single point with band energies, 6 runs (48 atoms, 12 k-points): from 30 s (bands at 20 k-points) to 2.6 min (bands at 320 k-points) on 16 vCPUs (AMD EPYC), summing to 9.8 min.", "BoltzTraP2, band interpolation and Boltzmann transport (48 atoms, 10 bands, 463 irreducible k-points): 9 s on 4 vCPUs (AMD EPYC).", "Together these used 2.6 vCPU-hours."]}}